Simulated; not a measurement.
{"formula": "Li2YTl", "space_group": "Fm-3m", "property": "orbital make-up of the electronic states", "method": {"name": "r²SCAN, with Löwdin's projections of the states", "program": "our DFT code", "known_error": "In our tests on 61 crystals, our DFT code and VASP agreed within 0.05 eV on a centre and 1 point on a share nine times in ten, but another choice of orbitals often changes a share by 10 to 60% of itself, and typically moves a centre by 0.1 eV, or by 0.3 for an early metal's d and 0.7 for a metal's p."}, "notes": ["Our DFT code projects the states on free atoms' orbitals, made orthogonal by Löwdin's method, and our own script averages over energy, so counts and shares are approximate.", "A shell's centre is the mean energy of the middle 80% of its filled states, over all its element's atoms, and its marks are the means around their 10% and 90% points. Its count includes its share of the bonds, so a formally empty shell has one too.", "Energies are from the Fermi level, and states are counted down to −17 eV. A shell may have gaps between its marks, so its centre is a mean and needn't be a level. Weight in a distant band can pull a mark far out, and the centre too.", "Densities of states are of both spins, and are converged to about 5%, except beside narrow peaks and in dips. Those at the Fermi level are averaged over about 0.1 eV, so beside a steep edge they take in its tail.", "The rest of the states lies in shells that aren't named, such as most elements' outer s, or in no orbital, as between the atoms. Most metals' empty p shells aren't projected on, so their neighbours' counts and shares take in part of that weight.", "The d shell of Y is wide enough to take in part of the neighbours' states, so its weight in the filled states and at the Fermi level can be too high.", "These states are calculated without spin–orbit coupling, which would split Tl 6p."], "structure": {"cell": {"a": 6.816}, "sites": [["Li", "8c", 0.25, 0.25, 0.25], ["Y", "4a", 0, 0, 0], ["Tl", "4b", 0.5, 0.5, 0.5]], "relaxed_in": "r²SCAN", "starting_structure": "a calculated one from the Open Quantum Materials Database"}, "values": {"filled_shells": {"Y 4d": {"electrons_per_atom": 2.2, "centre_eV": -1.59, "lower_mark_eV": -5.5, "upper_mark_eV": -0.5}, "Tl 6s": {"electrons_per_atom": 1.3, "centre_eV": -7.03, "lower_mark_eV": -7.6, "upper_mark_eV": -5.6}, "Tl 6p": {"electrons_per_atom": 3.1, "centre_eV": -1.71, "lower_mark_eV": -3.1, "upper_mark_eV": -0.9}}, "states_at_the_fermi_level_per_eV_per_atom": 0.2, "mean_states_per_eV_per_atom_in_ranges_from_the_fermi_level": {"−1.5 to 0 eV": 0.53, "−0.3 to 0 eV": 0.11, "0 to 0.3 eV": 0.23, "0 to 1.5 eV": 0.36}, "shares_at_the_fermi_level_percent": {"Y 4d": 83, "Tl 6p": 7, "the rest": 10}, "states_at_the_fermi_level_per_eV_per_atom_of_its_element": {"Y 4d": 0.65, "Tl 6s": 0.002, "Tl 6p": 0.056}}, "ground_state": {"method": "r²SCAN", "program": "our DFT code", "energy_above_hull_meV_per_atom": 0, "magnetic_order": "none"}, "notes_on_the_results": {"notes": ["Within 1.5 eV of the Fermi level the density of states, per eV and atom and averaged over about 0.1 eV, is highest (1.37) at −1.15 eV. It stays above half of that from −1.48 to −0.93 eV. Within 1.5 eV of the Fermi level it is lowest (0.099) at −0.20 eV."]}, "run_times": {"this_property": ["Our DFT code, r²SCAN single point with density of states (4 atoms, 9×9×9 k-mesh, 17×17×17 k-mesh for the density of states): 4 s on 4 vCPUs (AMD EPYC)."]}}